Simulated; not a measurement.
{"formula": "La6IrBr11", "space_group": "C2/m", "property": "electric field gradients and quadrupole couplings", "method": {"name": "r²SCAN+rVV10", "program": "dft", "known_error": "These runs use's own PAW data, which differ from the ground state's."}, "notes": ["The gradients are for atoms at rest. Vzz is the tensor's principal value of largest size. A coupling is the size of eQVzz/h, for the isotope's tabulated quadrupole moment Q (Stone, IAEA, INDC(NDS)-0833, 2021). A site's number counts its element's sites in the structure's order.", "Spin–orbit coupling is left out, which can move the gradients at and beside Ir. In our tests it moved some heavy elements' by next to nothing, and Bi's in Bi₂Se₃ by over half."], "caution": "Some of these results are doubtful; see the notes after them.", "structure": {"cell": {"a": 11.027, "b": 13.462, "c": 7.663, "beta": 95.46}, "sites": [["La", "4i", 0.1845, 0, 0.2334], ["La", "8j", 0.1356, 0.1526, 0.7763], ["Ir", "2a", 0, 0, 0], ["Br", "2c", 0, 0, 0.5], ["Br", "4i", 0.3115, 0, 0.6345], ["Br", "8j", 0.1223, 0.2215, 0.3601], ["Br", "8j", 0.1485, 0.3591, 0.9388]], "relaxed_in": "r²SCAN+rVV10", "starting_structure": "a guess, made by putting other elements into another crystal's structure, and relaxing or resizing it with learned potentials"}, "values": {"sites": {"La1": {"Vzz_1e21_V_per_m2": 7.11, "asymmetry": 0.39, "isotope": "139La", "quadrupole_coupling_size_MHz": 35.4, "highest_NQR_line_MHz": 7.47}, "La2": {"Vzz_1e21_V_per_m2": 5.33, "asymmetry": 0.98, "isotope": "139La", "quadrupole_coupling_size_MHz": 26.5, "highest_NQR_line_MHz": 5.09}, "Ir": {"Vzz_1e21_V_per_m2": 95.8, "asymmetry": 0.09, "Vzz_axis": "towards a neighbouring La", "isotope": "191Ir", "quadrupole_coupling_size_MHz": 1891, "highest_NQR_line_MHz": 947}, "Br1": {"Vzz_1e21_V_per_m2": 6.31, "asymmetry": 0.36, "isotope": "79Br", "quadrupole_coupling_size_MHz": 47.1, "highest_NQR_line_MHz": 24.1}, "Br2": {"Vzz_1e21_V_per_m2": -5.38, "asymmetry": 0.77, "isotope": "79Br", "quadrupole_coupling_size_MHz": 40.2, "highest_NQR_line_MHz": 22.0}, "Br3": {"Vzz_1e21_V_per_m2": 3.74, "asymmetry": 0.67, "isotope": "79Br", "quadrupole_coupling_size_MHz": 27.9, "highest_NQR_line_MHz": 15.0}, "Br4": {"Vzz_1e21_V_per_m2": -7.04, "asymmetry": 0.73, "isotope": "79Br", "quadrupole_coupling_size_MHz": 52.5, "highest_NQR_line_MHz": 28.5}}}, "ground_state": {"method": "r²SCAN+rVV10", "program": "dft", "energy_above_hull_meV_per_atom": 0, "magnetic_order": "none"}, "notes_on_the_results": {"notes": ["By Löwdin's projections in the DFT code, Ir's d orbitals hold 7.88 electrons, and dxy + dx²−y² − (dxz + dyz)/2 − dz² is +0.12, with z along the axis of Vzz. These counts move charge from anions to cations, so they compare only between sites with like neighbours, and to about 0.03 electron. A positive imbalance makes Vzz more positive, but uneven p orbitals, which aren't counted, often outweigh it.", "The gradient at Ir is less sure than the known error says.", "Where the asymmetry is near 1, Vzz's sign and axis say little.", "The remaining notes are on the crystal's structure and ground state.", "In our tests on compounds of Rh, Ir, Pd, Pt or Au with oxygen or a halogen, so narrow a gap in r²SCAN+rVV10 was typically 45 to 65% narrower than HSE06's, which may itself be too wide."]}, "run_times": {"this_property": ["r²SCAN+rVV10 single point with electric field gradients (18 atoms, 75 k-points): 1.7 min on 4 vCPUs (Intel Xeon).", "r²SCAN+rVV10 single point (18 atoms, 75 k-points): 31 s on 16 vCPUs (Intel Xeon).", "Together these used 15 vCPU-minutes."]}}